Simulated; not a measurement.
{"formula": "Y5MgAg4", "space_group": "P4/mmm", "property": "relaxed structure and formation energy", "method": {"name": "r²SCAN", "program": "dft", "known_error": "On alloys and other crystals with few anions or none in our tests, it missed measured formation enthalpies by 0.05 eV per atom and volumes by 1.5% on average. Its competing phases and elements may have used any of our builds. Put on one zero, their energies agreed within 0.13 meV per atom in nine of ten, but about one magnetic run in fifty ended in another state."}, "notes": ["A learned potential took the relaxation's first steps, and DFT finished it. No distortion of lower symmetry was looked for, except any that an order of spins or orbitals brings, so the crystal may be unstable against one.", "The hull is built from a list of measured and predicted phases of these elements, in the same method. Most of those were relaxed by a learned potential and then loosely by DFT, which in a few left the potential's cell as it was.", "In our tests the cohesive energies of 22 transition metals missed by 0.4 eV per atom on average, and a compound carries its elements' errors in proportion.", "The states at the Fermi level are averaged over about 0.1 eV.", "A label such as Y1 counts that element's sites, in the structure's order.", "The formation energy is relative to hcp Y (ferromagnetic in r²SCAN, unlike the real metal; the moments lower that metal by about 40 meV per Y atom), hcp Mg and fcc Ag.", "Our list of phases has no other structure of this formula, so none was compared."], "structure": {"cell": {"a": 3.642, "c": 18.529}, "sites": [["Y", "1a", 0, 0, 0], ["Y", "2g", 0, 0, 0.1953], ["Y", "2g", 0, 0, 0.3892], ["Mg", "1d", 0.5, 0.5, 0.5], ["Ag", "2h", 0.5, 0.5, 0.0971], ["Ag", "2h", 0.5, 0.5, 0.2951]], "relaxed_in": "r²SCAN", "before_relaxation": {"source": "a calculated one from the Alexandria database", "space_group": "P4/mmm", "cell": {"a": 3.657, "c": 18.534}, "sites": [["Y", "1a", 0, 0, 0], ["Y", "2g", 0, 0, 0.1971], ["Y", "2g", 0, 0, 0.3932], ["Mg", "1d", 0.5, 0.5, 0.5], ["Ag", "2h", 0.5, 0.5, 0.0981], ["Ag", "2h", 0.5, 0.5, 0.2974]]}}, "values": {"formation_energy_eV_per_atom": -0.275, "energy_above_hull_meV_per_atom": 6, "cohesive_energy_eV_per_atom": 3.65, "band_gap_eV": 0.0, "states_at_fermi_level_per_eV_per_atom": 0.69, "unenhanced_sommerfeld_coefficient_mJ_per_K2_per_mol_of_atoms": 1.63, "density_g_per_cm3": 6.08, "volume_Å3_per_atom": 24.57, "magnetic_order": "none", "dimensions_of_bonding": 3, "is_polar": false, "nearest_neighbours_Å": {"Y–Ag": 3.11, "Y–Mg": 3.29}, "neighbours": {"Y1": "8 Ag at 3.14 Å and 6 Y (2 at 3.62 and 4 at 3.64 Å)", "Y2": "8 Ag (4 at 3.15 and 4 at 3.17 Å) and 6 Y (1 at 3.59, 1 at 3.62 and 4 at 3.64 Å)", "Y3": "4 Ag at 3.11 Å, 4 Mg at 3.29 Å and 5 Y (1 at 3.59 and 4 at 3.64 Å)", "Mg": "8 Y at 3.29 Å and 4 Mg at 3.64 Å", "Ag1": "8 Y (4 at 3.14 and 4 at 3.15 Å) and 6 Ag (1 at 3.60, 4 at 3.64 and 1 at 3.67 Å)", "Ag2": "8 Y (4 at 3.11 and 4 at 3.17 Å) and 5 Ag (4 at 3.64 and 1 at 3.67 Å)"}, "shortest_distances_of_other_pairs_Å": {"Mg–Ag": 3.8}, "lowest_mixture_of_other_formulas": [{"formula": "YAg", "space_group": "Pm-3m", "share_of_atoms": 0.8, "formation_energy_eV_per_atom": -0.323, "structure_is_from": "the Materials Project"}, {"formula": "YMg", "space_group": "Pm-3m", "share_of_atoms": 0.2, "formation_energy_eV_per_atom": -0.112, "structure_is_from": "the Materials Project"}], "energy_above_that_mixture_meV_per_atom": 6}, "notes_on_the_results": {"notes": ["The relaxed crystal is itself among the listed phases, one from Alexandria.", "No lower state came from starting with parallel or opposed spins."]}, "run_times": {"relaxation_and_ground_state": ["The learned potential PET-MAD, first guess at the structure, which DFT may not use (10 atoms): 10 s on 4 vCPUs (AMD EPYC).", "r²SCAN single point, 10 runs: from 7 s (10 atoms, 128 k-points, light settings) to 32 s (20 atoms, 64 k-points, spin-polarised, light settings) on 4 vCPUs (AMD EPYC), summing to 2.5 min.", "r²SCAN single point, 3 runs (20 atoms, spin-polarised, light settings): from 13 s (81 k-points) to 20 s (98 k-points) on 16 vCPUs (AMD EPYC), summing to 46 s.", "r²SCAN relaxation (10 atoms, 144 k-points, 4 steps): 18 s on 4 vCPUs (AMD EPYC).", "r²SCAN single point with band energies (10 atoms, 256 k-points, bands at 124 k-points): 11 s on 16 vCPUs (AMD EPYC).", "Together these used 27 vCPU-minutes."]}}